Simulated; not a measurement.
{"material": "amorphous Sb₁₇Ge₅Se₇₈", "nominal_atomic_percent": {"Ge": 5.0, "Sb": 17.0, "Se": 78.0}, "how_its_cells_were_made": "A learned potential (a NEP) cooled 6 melts of about 100 atoms (starting temperature 1200 K) at 0.7 K/ps, under 0.3 GPa, and another, PET-MAD, annealed them. VASP, in r²SCAN+rVV10 without spin, then relaxed each glass's atoms and volume at 0 K. The melts were cooled under a load, which was chosen to bring six trial glasses near their measured densities. So fast a quench leaves more disorder than a real glass has, and the composition may really crystallise or unmix.", "cell": "Number 3 of 6. One cell's values scatter about the glass's.", "atoms_in_the_cell": {"Ge": 5, "Sb": 18, "Se": 80}, "structure": {"method": "A learned potential's quench, last relaxed in r²SCAN+rVV10 by our DFT code.", "cubic_cell_side_angstrom": 14.578, "positions_angstrom": {"Ge": [[6.01, 14.57, 4.97], [2.48, 11.62, 10.64], [9.81, 2.9, 13.66], [5.61, 4.74, 1.14], [13.24, 6.09, 5.47]], "Sb": [[0.56, 6.96, 2.77], [7.24, 1.5, 0.79], [4.61, 11.65, 14.51], [8.24, 13.93, 10.69], [12.15, 11.9, 12.33], [2.96, 1.06, 2.52], [11.72, 5.93, 12.7], [9.19, 14.56, 6.12], [3.98, 3.38, 9.18], [3.93, 7.8, 10.99], [0.9, 11.82, 7.6], [1.83, 3.64, 0.05], [4.73, 10.86, 4.12], [8.44, 12.55, 0.06], [7.61, 7.7, 2.99], [1.62, 11.29, 2.16], [7.49, 4.19, 5.54], [13.78, 9.27, 14.2]], "Se": [[12.87, 1.33, 3.41], [14.14, 9.44, 2.26], [9.5, 11.98, 12.25], [12.61, 14.48, 12.2], [11.13, 9.15, 4.22], [13.22, 0.47, 14.36], [0.22, 12.13, 10.1], [4.39, 3.08, 14.45], [2.77, 9.88, 12.22], [14.47, 6.48, 14.48], [10.3, 2.38, 5.85], [4.47, 6.23, 2.63], [4.32, 12.97, 2.21], [10.79, 2.72, 11.49], [3.32, 11.11, 8.5], [12.92, 9.25, 9.44], [11.44, 8.19, 13.96], [2.59, 0.8, 7.69], [1.46, 14.38, 4.28], [2.4, 2.75, 11.16], [7.99, 14.13, 3.74], [0.31, 0.68, 9.35], [10.36, 14.51, 9.2], [1.01, 0.11, 14.39], [6.71, 13.92, 13.3], [11.02, 4.55, 0.23], [4.63, 9.01, 6.11], [5.63, 4.95, 10.57], [3.85, 4.96, 4.5], [0.65, 7.35, 5.41], [0.32, 3.04, 10.09], [1.38, 12.46, 13.86], [2.21, 10.38, 4.6], [6.92, 6.06, 8.91], [9.31, 8.16, 10.71], [0.01, 8.4, 10.89], [7.95, 10.41, 5.52], [2.22, 6.15, 14.18], [12.24, 11.49, 0.24], [12.37, 6.21, 8.74], [1.57, 3.42, 2.62], [9.28, 11.06, 8.97], [7.42, 9.17, 11.69], [6.13, 6.52, 14.17], [6.85, 8.34, 6.0], [13.03, 12.36, 4.76], [9.34, 5.96, 11.52], [9.83, 1.01, 0.51], [3.5, 13.56, 11.55], [12.81, 5.88, 3.14], [10.74, 2.28, 3.54], [6.93, 0.92, 7.01], [4.88, 14.08, 9.64], [4.83, 12.76, 5.91], [5.32, 5.52, 6.28], [12.57, 13.65, 2.81], [14.08, 9.56, 7.42], [6.91, 10.47, 0.45], [0.27, 6.1, 10.81], [9.03, 6.1, 4.42], [12.33, 3.88, 8.29], [7.47, 3.1, 13.29], [11.22, 12.32, 8.58], [8.2, 7.06, 0.46], [5.6, 1.62, 10.38], [7.56, 11.71, 7.44], [11.38, 6.92, 6.72], [13.74, 3.92, 6.38], [13.38, 0.51, 7.73], [4.8, 1.86, 4.18], [3.35, 9.63, 1.17], [1.68, 5.74, 8.83], [2.71, 7.84, 8.69], [11.05, 11.23, 5.32], [1.36, 1.51, 5.9], [7.49, 3.82, 2.2], [5.84, 9.2, 9.93], [9.61, 9.36, 2.46], [8.48, 4.59, 7.97], [8.78, 2.06, 10.46]]}}, "density": {"method": "The volume that VASP's r²SCAN+rVV10 gave after the learned potential's quench.", "known_error": "It was about 4% under the measured density in 32 chalcogenide glasses and films.", "g_per_cm3": 4.76}, "thermal_conductivity": {"method": "Calculated by the harmonic theory of Allen and Feldman, in r²SCAN+rVV10 without spin, by our plane-wave PAW DFT code. That relaxed the cell's atoms again at its volume, to 0.003 eV/Å, and found its force constants by perturbation theory, at 300 eV and Γ. They were interpolated to 4×4×4 wavevectors. The long-ranged forces of the Born charges are left out in this cell, where the filled and empty levels at that k-point, which may be a defect's, lie within 0.5 eV, and the levels there are smeared by 0.05 eV. A mode's diffusivity sums its couplings to the others by the heat flux, and we gave that sum's delta function a Gaussian's standard deviation of 0.32 meV, which is four spacings of the lower half of the modes. The modes have Bose–Einstein statistics, and the structure is frozen at every temperature. Anharmonicity, the long free paths of sound waves, any electrons' heat and a film's interfaces are left out.", "known_error": "It usually reads low, and it failed its check on changes. For about 35 chalcogenide glasses and films at room temperature, it gave a median of about 0.75 of the measured value, and 0.6 to 1.15 for eight in ten. Most bulk selenides read about 0.7, as did Ge₂Sb₂Te₅, the best-measured film, while one laboratory's films and two Te-rich glasses mostly read high. It followed the changes among bulk Ge–Ga–Se glasses, but among like tellurides it did worse than assuming none. Other temperatures are unchecked, and many such glasses soften or crystallise below 600 K.", "cautions": ["Some of these results are doubtful; see the notes after them."], "at_300_k_w_per_m_k": 0.14, "along_x_y_and_z_at_300_k_w_per_m_k": [0.134, 0.155, 0.131], "by_temperature_w_per_m_k": {"100 K": 0.132, "150 K": 0.137, "200 K": 0.139, "250 K": 0.14, "300 K": 0.14, "400 K": 0.141, "500 K": 0.141, "600 K": 0.141}, "notes_on_the_results": {"cautions": ["In this cell, some interpolated modes away from Γ are imaginary, and are left out."]}}, "run_times": ["r²SCAN+rVV10 relaxation, perturbation theory and Allen–Feldman sums in our DFT code (103 atoms): 1,191 s on 16 vCPUs (AMD EPYC)."]}